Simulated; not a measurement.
{"formula": "KCu2NbSe4", "space_group": "Ama2", "property": "point defect", "of": {"defect": "Se vacancy", "site": ["Se", "4b", 0.25, 0.2868, 0.4904]}, "method": {"name": "HSE06 supercell at one k-point, with the atoms held where r²SCAN+rVV10 left them after a search in PBEsol, and corrected for its size", "program": "VASP 6.6.1, with our DFT code for the band gap and the permittivities, and pydefect 0.10.1 for the correction", "known_error": "Seven anion vacancies' levels were 0.5 eV from measured ones on average."}, "notes": ["The remaining notes are on the crystal's structure and ground state.", "r²SCAN+rVV10 puts Cu's and Ag's filled d levels too high, so such a compound's gap is typically 0.6 to 1.1 eV too narrow, and can close."], "caution": "Some of these results are doubtful; see the notes after them.", "values": {"host_band_gap_eV": 2.21, "stable_charges": [1, 0], "further_charges_may_be_stable": true, "transition_levels": [{"charges": "+1/0", "above_valence_band_eV": 0.97, "below_conduction_band_eV": 1.24}]}, "structure": {"cell": {"a": 7.62, "b": 18.814, "c": 5.639}, "sites": [["K", "4b", 0.25, 0.1822, 0], ["Cu", "4a", 0, 0, 0.2634], ["Cu", "4b", 0.25, 0.3929, 0.2453], ["Nb", "4b", 0.25, 0.3895, 0.7454], ["Se", "4b", 0.25, 0.2868, 0.4904], ["Se", "4b", 0.25, 0.4972, 0.4972], ["Se", "8c", 0.0089, 0.1076, 0.4964]], "relaxed_in": "r²SCAN+rVV10", "starting_structure": "a measured one from the Crystallography Open Database"}, "ground_state": {"method": "r²SCAN+rVV10", "program": "our DFT code", "energy_above_hull_meV_per_atom": 0, "magnetic_order": "none"}, "notes_on_the_results": {"notes": ["Charges from +2 to −2 were calculated, in a supercell of 48 atoms whose images lie 9.5 Å apart. There, at one mean-value k-point, away from Γ, VASP relaxed twelve defect structures with PBEsol, and then, with r²SCAN+rVV10, the best at each charge that the defect held. A relaxation stops, often at its first step in the second functional, once it is predicted to gain under 4 meV more in the first or 8 meV in the second, and that gain is counted. One that runs out of steps may have up to 50 meV left. The size correction (after Kumagai and Oba) uses a static permittivity of 8.4 to 14.1 by axis. Of three sites it is on the one that is lowest at a charge of +2, by 0.27 and 0.46 eV in PBEsol. Its other charges were started only there, and on another site its levels may differ.", "VASP then ran HSE06 on four of the defect's structures and on the perfect cell, with the atoms held. Those are the states that were stable in r²SCAN or might become so, and the hybrid hasn't tested any other charge. The valence-band top is the perfect cell's highest level, moved by r²SCAN's step from its k-point to the true top, and the gap of 2.2 eV is HSE06's by our DFT code.", "As the Fermi level rises through the gap, the defect's charge seems to go from +1 to 0. (+1/0) lies 0.97 eV above the valence-band top and 1.24 eV below the conduction-band bottom. No negative state was found to be stable in the gap (though the crossing (0/−1) lies only 0.04 eV inside the conduction band).", "Counting from the valence-band top, the study from r²SCAN+rVV10's energies, in the same gap, has (+1/0) at 0.90 eV; (0/−1) at 2.06 eV.", "At a charge of +1, with one unpaired electron and 84% of the atoms' spin on one Nb, its nearest Nb (at first 2.41 Å away) moves about 0.05 Å outwards, and its nearest Cu (at first 2.43 Å away) moves about 0.5 Å outwards. At a charge of 0, its nearest Nb (at first 2.41 Å away) moves about 0.05 Å outwards, and its nearest Cu (at first 2.43 Å away) moves about 0.3 Å inwards.", "The study in r²SCAN has these doubts, which the hybrid hasn't tested. A separate search, for the crystal's doping limits, found this defect lower, with a formation energy at the valence-band top of 4.61 eV at a charge of −1, though perhaps on another site. So a stable charge or a level may be missing or wrong here."]}, "run_times": {"this_property": ["Our DFT code, r²SCAN single point, 2 runs (16 atoms): 21 s (24 k-points) and 43 s (120 k-points) on 4 vCPUs (AMD EPYC).", "Our DFT code, r²SCAN single point with band energies (16 atoms, 24 k-points, bands at 50 k-points): 20 s on 16 vCPUs (AMD EPYC).", "Our DFT code, r²SCAN single point with band energies (16 atoms, 24 k-points, bands at 18 k-points): 38 s on 4 vCPUs (AMD EPYC).", "Our DFT code, HSE06 single point with band energies (16 atoms, 36 k-points, bands at 3 k-points): 4.2 min on 16 vCPUs (AMD EPYC).", "Our DFT code, r²SCAN single point with band energies (16 atoms, 48 k-points, bands at 4 k-points): 33 s on 4 vCPUs (Intel Xeon).", "Our DFT code, r²SCAN DFPT Γ-point phonons, permittivity and Born charges with their ground state (16 atoms, 48 k-points, further k-points of its own for the field's response): 1.9 min on 16 vCPUs (AMD EPYC).", "Our DFT code, r²SCAN DFPT Γ-point phonons with their ground state (16 atoms, 162 k-points): 2.4 min on 16 vCPUs (AMD EPYC).", "pydefect, finite-size charge corrections, 16 runs: 2 to 4 s each on 4 vCPUs (AMD EPYC), summing to 50 s.", "Its runs, timed or not, include those on the perfect crystal, and the semilocal search for the defect's structures."]}}